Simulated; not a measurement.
{"formula": "Mn24Fe5", "space_group": "Fmm2", "property": "Bader charges", "method": {"name": "r²SCAN, with Bader's analysis of the density", "program": "our DFT code", "known_error": "In our tests on over 100 crystals, our DFT code's and VASP's mean charges of an element differed by 0.01 e in the median, and by about 0.3 e at most, in perchlorates, where our DFT code's match a calculation with all the electrons."}, "notes": ["Sites are numbered by element in the order of the structure's list, and are given only where an element's atoms differ by 0.05 e or more.", "A Bader charge is not an oxidation state: in a salt it's usually smaller, and in an alloy it also counts how the atoms share the space.", "Our own script averages the atoms' charges, and gives any maximum of the density on a bond between two like atoms of a non-metal or metalloid to those atoms.", "Electrons between the atoms, as in an electride, count as an atom's unless the density has a maximum there.", "The remaining notes are on the crystal's structure and ground state.", "r²SCAN puts the magnetic metals Cr, Fe and Co too low in energy beside many of their compounds, so one that has been made can seem unstable, most of all where that element is among its competing phases.", "r²SCAN can give a metal moments that are too large, or that the real one lacks, and can choose the wrong order.", "r²SCAN's large moments on Mn made several metals' volumes over 5% too large in our tests."], "caution": "The crystal's structure or ground state is in some doubt; see the notes after the results.", "values": {"mean_charges_e": {"Mn": 0.0, "Fe": -0.02}, "charges_of_unlike_sites_e": {"Mn1": -0.07, "Mn2": 0.02, "Mn3": -0.03, "Mn4": 0.03, "Mn5": -0.08, "Mn6": 0.11, "Mn7": -0.07, "Mn8": 0.1, "Fe1": 0.12, "Fe2": -0.06, "Fe3": -0.06}, "mean_basin_volumes_Å3": {"Mn": 13.6, "Fe": 14.0}}, "structure": {"cell": {"a": 13.152, "b": 13.225, "c": 9.117}, "sites": [["Mn", "8c", 0, 0.0913, 0], ["Mn", "8c", 0, 0.1471, 0.2648], ["Mn", "8d", 0.0935, 0, 0.4576], ["Mn", "8d", 0.1446, 0, 0.1944], ["Mn", "16e", 0.098, 0.1847, 0.8212], ["Mn", "16e", 0.1586, 0.2009, 0.0893], ["Mn", "16e", 0.1878, 0.0975, 0.6404], ["Mn", "16e", 0.1995, 0.1604, 0.3742], ["Fe", "4a", 0, 0, 0.7216], ["Fe", "8c", 0, 0.1654, 0.5544], ["Fe", "8d", 0.1739, 0, 0.9133]], "relaxed_in": "r²SCAN", "starting_structure": "a calculated one from the Alexandria database"}, "ground_state": {"method": "r²SCAN", "program": "our DFT code", "energy_above_hull_meV_per_atom": 120, "magnetic_order": "antiferromagnetic", "kind_of_order_is_decided_in_this_method": false}, "notes_on_the_results": {"notes": ["The remaining notes are on the crystal's structure and ground state.", "The crystal's relaxation began in space group I-43m with 29 atoms in the primitive cell, and didn't keep that symmetry.", "The magnetic order is undecided, since the lowest states are too close to rank with confidence.", "A non-collinear magnetic order, of which none was calculated, is likely to be lower."]}, "run_times": {"this_property": ["Our DFT code, r²SCAN single point with Bader charges (58 atoms, 108 k-points, spin-polarised): 18 min on 16 vCPUs (AMD EPYC)."]}}